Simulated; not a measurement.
{"formula": "SrGa2As2", "space_group": "P2/m", "property": "infrared spectrum", "method": {"name": "r²SCAN, from the harmonic vibrations at Γ and the Born charges", "program": "dft", "known_error": "In our tests of r²SCAN on 200 measured infrared and Raman lines of 41 crystals, half of the frequencies were within 1.6% and nine in ten within 7%, soft ones worst, but no intensity was compared with a measurement."}, "notes": ["By symmetry, the optical modes are 18Ag + 9Bg, seen in Raman spectra alone; and 10Au + 20Bu, seen in infrared spectra alone.", "Only a few kinds of bond are examined in naming a mode's motion, so it may also stretch others.", "The lines are at their harmonic, transverse frequencies. Stability away from Γ wasn't calculated. Intensities are areas, averaged over directions and for a mole of the formula as it's written. A relative one has the largest as 100, and is null where symmetry forbids the line. Brackets give the direction of the field that is absorbed. Only the main shares of the kinetic energy are given."], "caution": "Some of these results are doubtful; see the notes after them.", "structure": {"cell": {"a": 9.621, "b": 4.056, "c": 12.559, "beta": 95.84}, "sites": [["Sr", "1a", 0, 0, 0], ["Sr", "1g", 0.5, 0, 0.5], ["Sr", "2n", 0.2011, 0.5, 0.2758], ["Ga", "2m", 0.1077, 0, 0.5633], ["Ga", "2m", 0.4, 0, 0.0533], ["Ga", "2n", 0.196, 0.5, 0.8238], ["Ga", "2n", 0.3932, 0.5, 0.7198], ["As", "2m", 0.0522, 0, 0.7576], ["As", "2m", 0.4504, 0, 0.2536], ["As", "2n", 0.244, 0.5, 0.0236], ["As", "2n", 0.2594, 0.5, 0.5343]], "relaxed_in": "r²SCAN", "starting_structure": "a calculated one from the Materials Project"}, "values": {"infrared_active_lines": 30, "strongest_line_cm-1": 143, "its_intensity_km_per_mol": 179, "total_intensity_km_per_mol": 1240, "highest_polar_longitudinal_frequency_cm-1": 281, "lines": [{"frequency_cm-1": 47, "symmetry": "Ag", "relative_intensity": null, "raman_active": true, "kinetic_energy": "Sr 37%, As 34%, Ga 28%"}, {"frequency_cm-1": 50, "symmetry": "Bg", "relative_intensity": null, "raman_active": true, "kinetic_energy": "As 37%, Ga 33%, Sr 30%"}, {"frequency_cm-1": 52, "symmetry": "Bu (⊥ b)", "relative_intensity": 0, "raman_active": false, "kinetic_energy": "As 39%, Ga 37%, Sr 24%"}, {"frequency_cm-1": 55, "symmetry": "Au (∥ b)", "relative_intensity": 0, "raman_active": false, "kinetic_energy": "Ga 40%, As 37%, Sr 23%"}, {"frequency_cm-1": 60, "symmetry": "Bu (⊥ b)", "relative_intensity": 3, "raman_active": false, "kinetic_energy": "Sr 35%, As 35%, Ga 30%"}, {"frequency_cm-1": 67, "symmetry": "Au (∥ b)", "relative_intensity": 0, "raman_active": false, "kinetic_energy": "Sr 36%, As 33%, Ga 31%"}, {"frequency_cm-1": 73, "symmetry": "Ag", "relative_intensity": null, "raman_active": true, "kinetic_energy": "Ga 38%, As 32%, Sr 29%"}, {"frequency_cm-1": 78, "symmetry": "Bu (⊥ b)", "relative_intensity": 2, "raman_active": false, "kinetic_energy": "Sr 37%, Ga 36%, As 27%"}, {"frequency_cm-1": 79, "symmetry": "Bg", "relative_intensity": null, "raman_active": true, "kinetic_energy": "Ga 62%, As 38%"}, {"frequency_cm-1": 85, "symmetry": "Ag", "relative_intensity": null, "raman_active": true, "kinetic_energy": "Ga 56%, As 42%"}, {"frequency_cm-1": 88, "symmetry": "Au (∥ b)", "relative_intensity": 0, "raman_active": false, "kinetic_energy": "Ga 64%, As 35%"}, {"frequency_cm-1": 88, "symmetry": "Bg", "relative_intensity": null, "raman_active": true, "kinetic_energy": "Ga 52%, As 34%"}, {"frequency_cm-1": 93, "symmetry": "Bu (⊥ b)", "relative_intensity": 4, "raman_active": false, "kinetic_energy": "Sr 50%, Ga 35%"}, {"frequency_cm-1": 94, "symmetry": "Bg", "relative_intensity": null, "raman_active": true, "kinetic_energy": "Ga 67%, As 33%"}, {"frequency_cm-1": 98, "symmetry": "Bu (⊥ b)", "relative_intensity": 5, "raman_active": false, "kinetic_energy": "Ga 53%, Sr 30%, As 17%"}, {"frequency_cm-1": 102, "symmetry": "Au (∥ b)", "relative_intensity": 8, "raman_active": false, "kinetic_energy": "Sr 69%, Ga 24%"}, {"frequency_cm-1": 102, "symmetry": "Bu (⊥ b)", "relative_intensity": 5, "raman_active": false, "kinetic_energy": "Sr 70%, Ga 24%"}, {"frequency_cm-1": 103, "symmetry": "Bg", "relative_intensity": null, "raman_active": true, "kinetic_energy": "Sr 53%, Ga 37%"}, {"frequency_cm-1": 104, "symmetry": "Ag", "relative_intensity": null, "raman_active": true, "kinetic_energy": "Ga 58%, As 38%"}, {"frequency_cm-1": 107, "symmetry": "Au (∥ b)", "relative_intensity": 0, "raman_active": false, "kinetic_energy": "Sr 65%, Ga 30%"}, {"frequency_cm-1": 109, "symmetry": "Ag", "relative_intensity": null, "raman_active": true, "kinetic_energy": "Sr 55%, Ga 27%, As 19%"}, {"frequency_cm-1": 110, "symmetry": "Bu (⊥ b)", "relative_intensity": 6, "raman_active": false, "kinetic_energy": "Ga 46%, Sr 30%, As 25%"}, {"frequency_cm-1": 115, "symmetry": "Au (∥ b)", "relative_intensity": 0, "raman_active": false, "kinetic_energy": "Sr 72%, Ga 25%"}, {"frequency_cm-1": 128, "symmetry": "Ag", "relative_intensity": null, "raman_active": true, "kinetic_energy": "Sr 58%, As 24%, Ga 18%"}, {"frequency_cm-1": 128, "symmetry": "Bu (⊥ b)", "relative_intensity": 6, "raman_active": false, "kinetic_energy": "Sr 49%, Ga 26%, As 25%"}, {"frequency_cm-1": 135, "symmetry": "Bu (⊥ b)", "relative_intensity": 29, "raman_active": false, "kinetic_energy": "Sr 42%, As 33%, Ga 25%"}, {"frequency_cm-1": 138, "symmetry": "Ag", "relative_intensity": null, "raman_active": true, "kinetic_energy": "As 65%, Ga 34%"}, {"frequency_cm-1": 143, "symmetry": "Bu (⊥ b)", "relative_intensity": 100, "raman_active": false, "kinetic_energy": "Sr 71%, As 19%"}, {"frequency_cm-1": 148, "symmetry": "Ag", "relative_intensity": null, "raman_active": true, "kinetic_energy": "As 85%"}, {"frequency_cm-1": 151, "symmetry": "Bu (⊥ b)", "relative_intensity": 2, "raman_active": false, "kinetic_energy": "Sr 63%, As 29%"}, {"frequency_cm-1": 164, "symmetry": "Bu (⊥ b)", "relative_intensity": 19, "raman_active": false, "kinetic_energy": "As 54%, Sr 25%, Ga 21%"}, {"frequency_cm-1": 164, "symmetry": "Ag", "relative_intensity": null, "raman_active": true, "kinetic_energy": "As 90%"}, {"frequency_cm-1": 172, "symmetry": "Ag", "relative_intensity": null, "raman_active": true, "kinetic_energy": "As 72%, Ga 25%"}, {"frequency_cm-1": 175, "symmetry": "Bu (⊥ b)", "relative_intensity": 40, "raman_active": false, "kinetic_energy": "As 62%, Ga 33%", "motion": "stretches Ga–As"}, {"frequency_cm-1": 179, "symmetry": "Ag", "relative_intensity": null, "raman_active": true, "kinetic_energy": "As 82%, Ga 17%"}, {"frequency_cm-1": 180, "symmetry": "Bu (⊥ b)", "relative_intensity": 21, "raman_active": false, "kinetic_energy": "As 72%, Ga 18%", "motion": "stretches Ga–As"}, {"frequency_cm-1": 190, "symmetry": "Bg", "relative_intensity": null, "raman_active": true, "kinetic_energy": "As 64%, Ga 35%", "motion": "stretches Ga–As"}, {"frequency_cm-1": 191, "symmetry": "Au (∥ b)", "relative_intensity": 7, "raman_active": false, "kinetic_energy": "As 64%, Ga 35%", "motion": "stretches Ga–As"}, {"frequency_cm-1": 194, "symmetry": "Bg", "relative_intensity": null, "raman_active": true, "kinetic_energy": "As 61%, Ga 39%", "motion": "stretches Ga–As"}, {"frequency_cm-1": 195, "symmetry": "Bu (⊥ b)", "relative_intensity": 5, "raman_active": false, "kinetic_energy": "As 61%, Ga 35%", "motion": "stretches Ga–As"}, {"frequency_cm-1": 198, "symmetry": "Au (∥ b)", "relative_intensity": 59, "raman_active": false, "kinetic_energy": "As 59%, Ga 37%", "motion": "stretches Ga–As"}, {"frequency_cm-1": 199, "symmetry": "Ag", "relative_intensity": null, "raman_active": true, "kinetic_energy": "Ga 52%, As 48%", "motion": "stretches Ga–As"}, {"frequency_cm-1": 204, "symmetry": "Bg", "relative_intensity": null, "raman_active": true, "kinetic_energy": "As 63%, Ga 36%", "motion": "stretches Ga–As"}, {"frequency_cm-1": 205, "symmetry": "Ag", "relative_intensity": null, "raman_active": true, "kinetic_energy": "Ga 61%, As 38%", "motion": "stretches Ga–As"}, {"frequency_cm-1": 205, "symmetry": "Au (∥ b)", "relative_intensity": 95, "raman_active": false, "kinetic_energy": "As 58%, Ga 40%", "motion": "stretches Ga–As"}, {"frequency_cm-1": 206, "symmetry": "Bg", "relative_intensity": null, "raman_active": true, "kinetic_energy": "As 61%, Ga 38%", "motion": "stretches Ga–As"}, {"frequency_cm-1": 209, "symmetry": "Bu (⊥ b)", "relative_intensity": 56, "raman_active": false, "kinetic_energy": "Ga 53%, As 45%", "motion": "stretches Ga–As"}, {"frequency_cm-1": 212, "symmetry": "Au (∥ b)", "relative_intensity": 77, "raman_active": false, "kinetic_energy": "As 60%, Ga 35%", "motion": "stretches Ga–As"}, {"frequency_cm-1": 213, "symmetry": "Bu (⊥ b)", "relative_intensity": 33, "raman_active": false, "kinetic_energy": "Ga 58%, As 41%", "motion": "stretches Ga–As"}, {"frequency_cm-1": 216, "symmetry": "Bu (⊥ b)", "relative_intensity": 98, "raman_active": false, "kinetic_energy": "As 57%, Ga 40%", "motion": "stretches Ga–As"}, {"frequency_cm-1": 220, "symmetry": "Ag", "relative_intensity": null, "raman_active": true, "kinetic_energy": "Ga 56%, As 44%", "motion": "stretches Ga–As"}, {"frequency_cm-1": 228, "symmetry": "Bu (⊥ b)", "relative_intensity": 5, "raman_active": false, "kinetic_energy": "As 51%, Ga 45%", "motion": "stretches Ga–As"}, {"frequency_cm-1": 228, "symmetry": "Ag", "relative_intensity": null, "raman_active": true, "kinetic_energy": "As 52%, Ga 47%", "motion": "stretches Ga–As"}, {"frequency_cm-1": 255, "symmetry": "Ag", "relative_intensity": null, "raman_active": true, "kinetic_energy": "Ga 87%"}, {"frequency_cm-1": 275, "symmetry": "Ag", "relative_intensity": null, "raman_active": true, "kinetic_energy": "Ga 85%, As 15%", "motion": "stretches Ga–As"}, {"frequency_cm-1": 280, "symmetry": "Bu (⊥ b)", "relative_intensity": 6, "raman_active": false, "kinetic_energy": "Ga 93%"}, {"frequency_cm-1": 283, "symmetry": "Ag", "relative_intensity": null, "raman_active": true, "kinetic_energy": "Ga 92%"}]}, "ground_state": {"method": "r²SCAN", "program": "dft", "energy_above_hull_meV_per_atom": 0, "magnetic_order": "none"}, "notes_on_the_results": {"notes": ["The second strongest line, at 216 cm⁻¹, is 98% as strong as the strongest, so a small error could make them change places.", "The Born charges, as means over directions and each element's atoms, are 2.69 for Sr, 1.66 for Ga and −3.00 for As. A line's dipole needn't follow from the mean Born charges, since their principal values run from 1.69 to 3.87 for Sr and from 0.52 to 2.27 for Ga.", "The remaining notes are on the crystal's structure and ground state.", "At its size, the gap in r²SCAN is typically 20 to 40% too narrow, by our tests, and can be under half the real one."]}, "run_times": {"this_property": ["r²SCAN DFPT Γ-point phonons, permittivity and Born charges with their ground state (20 atoms, 84 k-points, further k-points of its own for the field's response): 9.8 min on 16 vCPUs (AMD EPYC)."]}}